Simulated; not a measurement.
{"series": "The ions of V(O)X2, in the gas", "what_changes": "the ligand X", "about": "These values are gathered from the members' own records, and the series may have further members that aren't given here. A pair of members is compared in the methods that have both. The methods disagree on it if two put it in opposite orders, each by more than any stated margin, and it's otherwise too close to tell if one is within that margin. Signs are counted likewise. A percentage is null where the mean size is within the margin. Agreement between methods doesn't show that they're right.", "quantities": [{"quantity": "the vertical ionisation energy, in eV", "methods_and_checks": ["Single points in PySCF, in a triple-zeta basis with diffuse functions (quadruple zeta for CCSD(T)), on ωB97X-D3(BJ) structures, with a shared spin–orbit shift and, unless the value is vertical, zero-point energy. A member may never have been made. The check that follows covers only the members that are marked as within it. On 24 measured vertical ionisation energies of transition metals' compounds (d⁰ and d¹⁰ halides and oxides, metallocenes and two carbonyls), ωB97M-V is off by a mean of 0.22 eV (2.3%), which passes the limit of 5% that was set beforehand, as do its trends."], "members": [{"member": "V(O)H2 (X = H)", "note": "ωB97M-V is 0.40 eV from CCSD(T) for this value, so the main value is unsure.", "ωB97M-V": 9.52, "PBE0-D3(BJ)": 9.54, "r²SCAN-D4": 9.33, "B2GP-PLYP-D3(BJ)": 8.97, "CCSD(T)": 9.12}, {"member": "V(O)Me2 (X = Me)", "ωB97M-V": 8.55, "PBE0-D3(BJ)": 8.48, "r²SCAN-D4": 8.21, "B2GP-PLYP-D3(BJ)": 7.96, "CCSD(T)": 8.21}, {"member": "VOF2 (X = F)", "note": "ωB97M-V is 0.38 eV from CCSD(T) for this value, so the main value is unsure. CCSD(T) is unsure, since its triples move it by 0.84 eV for this value.", "ωB97M-V": 10.92, "PBE0-D3(BJ)": 10.84, "r²SCAN-D4": 10.39, "B2GP-PLYP-D3(BJ)": 10.08, "CCSD(T)": 10.54}, {"member": "VOCl2 (X = Cl)", "note": "ωB97M-V is 0.52 eV from CCSD(T) for this value, so the main value is unsure. CCSD(T) is unsure, since its triples move it by 0.98 eV for this value.", "ωB97M-V": 10.49, "PBE0-D3(BJ)": 10.3, "r²SCAN-D4": 9.85, "B2GP-PLYP-D3(BJ)": 9.39, "CCSD(T)": 9.97}, {"member": "VOBr2 (X = Br)", "note": "ωB97M-V is 0.64 eV from CCSD(T) for this value, so the main value is unsure. CCSD(T) is unsure, since its triples move it by 1.04 eV for this value. Its own record has more doubts.", "ωB97M-V": 10.22, "PBE0-D3(BJ)": 9.96, "r²SCAN-D4": 9.52, "B2GP-PLYP-D3(BJ)": 8.9, "CCSD(T)": 9.59}, {"member": "VO(NH2)2 (X = NH2, amido)", "note": "ωB97M-V is 0.45 eV from CCSD(T) for this value, so the main value is unsure. CCSD(T) is unsure, since its triples move it by 0.72 eV for this value.", "ωB97M-V": 8.31, "PBE0-D3(BJ)": 8.2, "r²SCAN-D4": 7.87, "B2GP-PLYP-D3(BJ)": 7.39, "CCSD(T)": 7.86}, {"member": "VO(OH)2 (X = OH, hydroxo)", "note": "ωB97M-V is 0.44 eV from CCSD(T) for this value, so the main value is unsure. CCSD(T) is unsure, since its triples move it by 0.88 eV for this value.", "ωB97M-V": 9.33, "PBE0-D3(BJ)": 9.22, "r²SCAN-D4": 8.81, "B2GP-PLYP-D3(BJ)": 8.39, "CCSD(T)": 8.88}, {"member": "VO(OMe)2 (X = OMe, methoxo)", "note": "ωB97M-V is 0.50 eV from CCSD(T) for this value, so the main value is unsure. CCSD(T) is unsure, since its triples move it by 0.93 eV for this value.", "ωB97M-V": 8.61, "PBE0-D3(BJ)": 8.42, "r²SCAN-D4": 7.99, "B2GP-PLYP-D3(BJ)": 7.54, "CCSD(T)": 8.11}, {"member": "VO(OiPr)2 (X = OiPr, isopropoxo)", "ωB97M-V": 8.34, "PBE0-D3(BJ)": 8.13, "r²SCAN-D4": 7.7, "B2GP-PLYP-D3(BJ)": 7.23}], "agreement": {"margin": 0.05, "all methods": {"on_each_member's_sign": {"agree": 9, "disagree": 0}, "on_each_pair's_order": {"agree": 33, "disagree": 2, "too_close_to_tell": 1}}, "PBE0-D3(BJ) against ωB97M-V": {"on_each_member's_sign": {"agree": 9, "disagree": 0}, "on_each_pair's_order": {"agree": 34, "disagree": 1, "too_close_to_tell": 1}, "mean_difference": -0.133, "mean_absolute_difference_as_percent_of_the_mean_size": 1.5, "mean_absolute_difference_in_changes_between_members_as_percent_of_their_mean_size": 8.7}, "r²SCAN-D4 against ωB97M-V": {"on_each_member's_sign": {"agree": 9, "disagree": 0}, "on_each_pair's_order": {"agree": 34, "disagree": 1, "too_close_to_tell": 1}, "mean_difference": -0.513, "mean_absolute_difference_as_percent_of_the_mean_size": 5.5, "mean_absolute_difference_in_changes_between_members_as_percent_of_their_mean_size": 16.3}, "B2GP-PLYP-D3(BJ) against ωB97M-V": {"on_each_member's_sign": {"agree": 9, "disagree": 0}, "on_each_pair's_order": {"agree": 33, "disagree": 2, "too_close_to_tell": 1}, "mean_difference": -0.938, "mean_absolute_difference_as_percent_of_the_mean_size": 10.0, "mean_absolute_difference_in_changes_between_members_as_percent_of_their_mean_size": 25.1}, "CCSD(T) against ωB97M-V": {"on_each_member's_sign": {"agree": 8, "disagree": 0}, "on_each_pair's_order": {"agree": 27, "disagree": 1}, "mean_difference": -0.459, "mean_absolute_difference_as_percent_of_the_mean_size": 4.8, "mean_absolute_difference_in_changes_between_members_as_percent_of_their_mean_size": 9.2}}}, {"quantity": "the adiabatic ionisation energy, in eV", "methods_and_checks": ["Single points in PySCF, in a triple-zeta basis with diffuse functions (quadruple zeta for CCSD(T)), on ωB97X-D3(BJ) structures, with a shared spin–orbit shift and, unless the value is vertical, zero-point energy. A member may never have been made. Each ion has the lowest form that any start reached. Other isomers weren't searched for, and may lie lower. The check that follows covers only the members that are marked as within it. On 23 measured adiabatic ionisation energies of transition metals' compounds (small oxides, carbonyls, Cp compounds and three monofluorides), ωB97M-V is off by a mean of 0.22 eV (2.9%), which passes the limit of 5% that was set beforehand, as do its trends."], "members": [{"member": "V(O)H2 (X = H)", "note": "V(O)H2⁺ has 1 new H–H contact at a bonding distance (0.77 Å). So this value isn't comparable with an intact ion's.", "ωB97M-V": 7.34, "PBE0-D3(BJ)": 7.34, "r²SCAN-D4": 7.68, "B2GP-PLYP-D3(BJ)": 7.35, "CCSD(T)": 7.45}, {"member": "V(O)Me2 (X = Me)", "ωB97M-V": 8.16, "PBE0-D3(BJ)": 8.15, "r²SCAN-D4": 7.98, "B2GP-PLYP-D3(BJ)": 7.71, "CCSD(T)": 7.84}, {"member": "VOF2 (X = F)", "note": "CCSD(T) is unsure, since its triples move it by 0.67 eV for this value.", "ωB97M-V": 10.5, "PBE0-D3(BJ)": 10.4, "r²SCAN-D4": 10.02, "B2GP-PLYP-D3(BJ)": 9.84, "CCSD(T)": 10.21}, {"member": "VOCl2 (X = Cl)", "note": "ωB97M-V is 0.45 eV from CCSD(T) for this value, so the main value is unsure. CCSD(T) is unsure, since its triples move it by 0.82 eV for this value.", "ωB97M-V": 10.12, "PBE0-D3(BJ)": 9.94, "r²SCAN-D4": 9.56, "B2GP-PLYP-D3(BJ)": 9.22, "CCSD(T)": 9.67}, {"member": "VOBr2 (X = Br)", "note": "ωB97M-V is 0.53 eV from CCSD(T) for this value, so the main value is unsure. CCSD(T) is unsure, since its triples move it by 0.87 eV for this value.", "ωB97M-V": 9.87, "PBE0-D3(BJ)": 9.65, "r²SCAN-D4": 9.27, "B2GP-PLYP-D3(BJ)": 8.79, "CCSD(T)": 9.34}, {"member": "VO(NH2)2 (X = NH2, amido)", "note": "ωB97M-V is 0.39 eV from CCSD(T) for this value, so the main value is unsure. CCSD(T) is unsure, since its triples move it by 0.62 eV for this value.", "ωB97M-V": 8.02, "PBE0-D3(BJ)": 7.91, "r²SCAN-D4": 7.63, "B2GP-PLYP-D3(BJ)": 7.27, "CCSD(T)": 7.63}, {"member": "VO(OH)2 (X = OH, hydroxo)", "note": "CCSD(T) is unsure, since its triples move it by 0.67 eV for this value.", "ωB97M-V": 8.98, "PBE0-D3(BJ)": 8.86, "r²SCAN-D4": 8.54, "B2GP-PLYP-D3(BJ)": 8.28, "CCSD(T)": 8.65}, {"member": "VO(OMe)2 (X = OMe, methoxo)", "note": "ωB97M-V is 0.40 eV from CCSD(T) for this value, so the main value is unsure. CCSD(T) is unsure, since its triples move it by 0.72 eV for this value.", "ωB97M-V": 8.27, "PBE0-D3(BJ)": 8.12, "r²SCAN-D4": 7.77, "B2GP-PLYP-D3(BJ)": 7.44, "CCSD(T)": 7.87}, {"member": "VO(OiPr)2 (X = OiPr, isopropoxo)", "ωB97M-V": 7.97, "PBE0-D3(BJ)": 7.8, "r²SCAN-D4": 7.45, "B2GP-PLYP-D3(BJ)": 7.12}], "agreement": {"margin": 0.05, "all methods": {"on_each_member's_sign": {"agree": 9, "disagree": 0}, "on_each_pair's_order": {"agree": 32, "disagree": 3, "too_close_to_tell": 1}}, "PBE0-D3(BJ) against ωB97M-V": {"on_each_member's_sign": {"agree": 9, "disagree": 0}, "on_each_pair's_order": {"agree": 34, "disagree": 0, "too_close_to_tell": 2}, "mean_difference": -0.118, "mean_absolute_difference_as_percent_of_the_mean_size": 1.3, "mean_absolute_difference_in_changes_between_members_as_percent_of_their_mean_size": 6.6}, "r²SCAN-D4 against ωB97M-V": {"on_each_member's_sign": {"agree": 9, "disagree": 0}, "on_each_pair's_order": {"agree": 32, "disagree": 2, "too_close_to_tell": 2}, "mean_difference": -0.37, "mean_absolute_difference_as_percent_of_the_mean_size": 5.1, "mean_absolute_difference_in_changes_between_members_as_percent_of_their_mean_size": 22.1}, "B2GP-PLYP-D3(BJ) against ωB97M-V": {"on_each_member's_sign": {"agree": 9, "disagree": 0}, "on_each_pair's_order": {"agree": 32, "disagree": 3, "too_close_to_tell": 1}, "mean_difference": -0.69, "mean_absolute_difference_as_percent_of_the_mean_size": 7.9, "mean_absolute_difference_in_changes_between_members_as_percent_of_their_mean_size": 26.3}, "CCSD(T) against ωB97M-V": {"on_each_member's_sign": {"agree": 8, "disagree": 0}, "on_each_pair's_order": {"agree": 27, "disagree": 0, "too_close_to_tell": 1}, "mean_difference": -0.325, "mean_absolute_difference_as_percent_of_the_mean_size": 4.0, "mean_absolute_difference_in_changes_between_members_as_percent_of_their_mean_size": 14.5}}}, {"quantity": "the adiabatic electron affinity, in eV", "methods_and_checks": ["Single points in PySCF, in a triple-zeta basis with diffuse functions (quadruple zeta for CCSD(T)), on ωB97X-D3(BJ) structures, with a shared spin–orbit shift and, unless the value is vertical, zero-point energy. A member may never have been made. Each ion has the lowest form that any start reached. Other isomers weren't searched for, and may lie lower. The check that follows covers only the members that are marked as within it. On 36 measured adiabatic electron affinities of transition metals' compounds (mostly oxides and carbonyls, with only two halides), ωB97M-V is off by a mean of 0.20 eV (9.8%), which passes the limit of 12% that was set beforehand, as do its trends."], "members": [{"member": "V(O)H2 (X = H)", "ωB97M-V": 2.05, "PBE0-D3(BJ)": 2.0, "r²SCAN-D4": 1.8, "B2GP-PLYP-D3(BJ)": 1.73, "CCSD(T)": 1.88}, {"member": "V(O)Me2 (X = Me)", "ωB97M-V": 1.67, "PBE0-D3(BJ)": 1.57, "r²SCAN-D4": 1.32, "B2GP-PLYP-D3(BJ)": 1.33, "CCSD(T)": 1.49}, {"member": "VOF2 (X = F)", "ωB97M-V": 2.28, "PBE0-D3(BJ)": 2.22, "r²SCAN-D4": 1.93, "B2GP-PLYP-D3(BJ)": 1.95, "CCSD(T)": 2.06}, {"member": "VOCl2 (X = Cl)", "ωB97M-V": 2.99, "PBE0-D3(BJ)": 2.87, "r²SCAN-D4": 2.57, "B2GP-PLYP-D3(BJ)": 2.57, "CCSD(T)": 2.71}, {"member": "VOBr2 (X = Br)", "ωB97M-V": 3.14, "PBE0-D3(BJ)": 3.0, "r²SCAN-D4": 2.68, "B2GP-PLYP-D3(BJ)": 2.68, "CCSD(T)": 2.85}, {"member": "VO(NH2)2 (X = NH2, amido)", "ωB97M-V": 0.93, "PBE0-D3(BJ)": 0.83, "r²SCAN-D4": 0.58, "B2GP-PLYP-D3(BJ)": 0.55, "CCSD(T)": 0.71}, {"member": "VO(OH)2 (X = OH, hydroxo)", "ωB97M-V": 1.36, "PBE0-D3(BJ)": 1.27, "r²SCAN-D4": 1.01, "B2GP-PLYP-D3(BJ)": 1.0, "CCSD(T)": 1.14}, {"member": "VO(OMe)2 (X = OMe, methoxo)", "ωB97M-V": 1.28, "PBE0-D3(BJ)": 1.19, "r²SCAN-D4": 0.9, "B2GP-PLYP-D3(BJ)": 0.84, "CCSD(T)": 0.97}, {"member": "VO(OiPr)2 (X = OiPr, isopropoxo)", "ωB97M-V": 1.35, "PBE0-D3(BJ)": 1.24, "r²SCAN-D4": 0.96, "B2GP-PLYP-D3(BJ)": 0.9}], "agreement": {"margin": 0.05, "all methods": {"on_each_member's_sign": {"agree": 9, "disagree": 0}, "on_each_pair's_order": {"agree": 34, "disagree": 0, "too_close_to_tell": 2}}, "PBE0-D3(BJ) against ωB97M-V": {"on_each_member's_sign": {"agree": 9, "disagree": 0}, "on_each_pair's_order": {"agree": 34, "disagree": 0, "too_close_to_tell": 2}, "mean_difference": -0.0956, "mean_absolute_difference_as_percent_of_the_mean_size": 5.0, "mean_absolute_difference_in_changes_between_members_as_percent_of_their_mean_size": 3.6}, "r²SCAN-D4 against ωB97M-V": {"on_each_member's_sign": {"agree": 9, "disagree": 0}, "on_each_pair's_order": {"agree": 35, "disagree": 0, "too_close_to_tell": 1}, "mean_difference": -0.367, "mean_absolute_difference_as_percent_of_the_mean_size": 19.4, "mean_absolute_difference_in_changes_between_members_as_percent_of_their_mean_size": 7.0}, "B2GP-PLYP-D3(BJ) against ωB97M-V": {"on_each_member's_sign": {"agree": 9, "disagree": 0}, "on_each_pair's_order": {"agree": 35, "disagree": 0, "too_close_to_tell": 1}, "mean_difference": -0.389, "mean_absolute_difference_as_percent_of_the_mean_size": 20.5, "mean_absolute_difference_in_changes_between_members_as_percent_of_their_mean_size": 7.1}, "CCSD(T) against ωB97M-V": {"on_each_member's_sign": {"agree": 8, "disagree": 0}, "on_each_pair's_order": {"agree": 28, "disagree": 0}, "mean_difference": -0.236, "mean_absolute_difference_as_percent_of_the_mean_size": 12.0, "mean_absolute_difference_in_changes_between_members_as_percent_of_their_mean_size": 6.3}}}, {"quantity": "the peak of the total cross section for ionisation by electrons, in Å²", "methods_and_checks": ["The binary-encounter-Bethe (BEB) model, on PySCF's Hartree–Fock orbitals with its threshold moved to DFT's ionisation energy, or on G₀W₀'s levels from ωB97X-D3(BJ). Both have core potentials beyond Ne. On 1 measured peak cross section of a transition metal's compound, BEB on Hartree–Fock's levels is off by 0.30 Å² (2.0%), but that is too few to judge."], "members": [{"member": "V(O)H2 (X = H)", "BEB on Hartree–Fock's levels": 5.82, "BEB on G₀W₀'s levels": 6.36}, {"member": "V(O)Me2 (X = Me)", "BEB on Hartree–Fock's levels": 10.9, "BEB on G₀W₀'s levels": 12.2}, {"member": "VOF2 (X = F)", "BEB on Hartree–Fock's levels": 5.86, "BEB on G₀W₀'s levels": 7.11}, {"member": "VOCl2 (X = Cl)", "note": "Hartree–Fock settled in another electronic state than DFT's, so the sum on its levels is rougher than usual.", "BEB on Hartree–Fock's levels": 10.1, "BEB on G₀W₀'s levels": 11.3}, {"member": "VOBr2 (X = Br)", "BEB on Hartree–Fock's levels": 11.7, "BEB on G₀W₀'s levels": 12.8}, {"member": "VO(NH2)2 (X = NH2, amido)", "BEB on Hartree–Fock's levels": 9.63, "BEB on G₀W₀'s levels": 11.1}, {"member": "VO(OH)2 (X = OH, hydroxo)", "BEB on Hartree–Fock's levels": 7.72, "BEB on G₀W₀'s levels": 9.21}, {"member": "VO(OMe)2 (X = OMe, methoxo)", "BEB on Hartree–Fock's levels": 12.6, "BEB on G₀W₀'s levels": 14.8}, {"member": "VO(OiPr)2 (X = OiPr, isopropoxo)", "BEB on Hartree–Fock's levels": 22.3, "BEB on G₀W₀'s levels": 26.0}], "agreement": {"BEB on G₀W₀'s levels against BEB on Hartree–Fock's levels": {"on_each_member's_sign": {"agree": 9, "disagree": 0}, "on_each_pair's_order": {"agree": 36, "disagree": 0}, "mean_difference": 1.58, "mean_absolute_difference_as_percent_of_the_mean_size": 14.7, "mean_absolute_difference_in_changes_between_members_as_percent_of_their_mean_size": 17.6}}}, {"quantity": "the mean static electronic polarisability, in Å³", "methods_and_checks": ["ωB97M-V without its VV10 term, in PySCF, with all electrons in x2c-TZVPPall and diffuse functions. The polarisability is the electronic part alone, from the dipole in small static fields. The check that follows covers only the members that are marked as within it. On 16 measured polarisabilities (of hydrides, halides, three metallocenes and OsO4), ωB97M-V is off by a mean of 0.31 Å³ (3.6%), which passes the limit of 6% that was set beforehand, as do its trends."], "members": [{"member": "V(O)H2 (X = H)", "ωB97M-V": 6.19}, {"member": "V(O)Me2 (X = Me)", "ωB97M-V": 10.1}, {"member": "VOF2 (X = F)", "ωB97M-V": 4.86}, {"member": "VOCl2 (X = Cl)", "ωB97M-V": 9.38}, {"member": "VOBr2 (X = Br)", "ωB97M-V": 11.8}, {"member": "VO(NH2)2 (X = NH2, amido)", "ωB97M-V": 8.56}, {"member": "VO(OH)2 (X = OH, hydroxo)", "ωB97M-V": 6.58}, {"member": "VO(OMe)2 (X = OMe, methoxo)", "ωB97M-V": 10.9}, {"member": "VO(OiPr)2 (X = OiPr, isopropoxo)", "ωB97M-V": 18.1}]}]}